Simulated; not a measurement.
{"compound": "Mo(C5H12N2S)(CO)5", "formula": "C10H12MoN2O5S", "g_per_mol": 368.2, "ligands_with_charges_guessed_from_their_bond_lengths": {"C5H12N2S": "CN(C)C(=S)N(C)C, bound by 1 S", "CO": "[C-]#[O+], bound by 1 C"}, "crystal": "The start is a measured structure (at 98 K, Shupp et al., 2014, doi:10.1021/om500567y; COD 4084329). As it's used here, it's in P2_1/c and is made of molecules, with 4 C10H12MoN2O5S in a primitive cell.", "method": "Plane-wave PAW DFT in VASP 6.6.1, at 520 eV, without spin–orbit coupling. rev-vdW-DF2 relaxed the crystal, with its cell and in its starting symmetry unless a mode at Γ proved clearly unstable, and the free molecule. r²SCAN-D4, r²SCAN+rVV10 and, in all but the dearest crystals, PBE0-D4 are single points on those structures. The compound is taken to stay this crystal and to evaporate whole: melting, other crystal forms, the loss of a ligand and decomposition weren't calculated, so a value doesn't show that it can be sublimed. Each molecule is in a cube that keeps it over 9 Å from its images, with a dipole correction. The crystal's k-mesh is 2×2×1 for its energies, in a primitive cell of 9.8×10.6×14.3 Å, and repeats over at least 10.5 Å for its relaxation. PBE0's exact exchange is cut off at 7 Å in both phases. No larger or smaller molecule was tried in the vapour. Every method shares rev-vdW-DF2's harmonic vibrations. The crystal has no thermal expansion or disorder, which overstates the entropy of sublimation and the pressure. The gas is ideal, with one conformer and any mirror image. Above its melting point the real pressure is the liquid's, which is lower. The vibrations come from finite differences, of 0.015 Å in the gas and 0.015 Å in the crystal, in a cell of 248 atoms at one k-point, with Phonopy and no dipole–dipole correction. Imaginary modes count as real, and none as under 8 cm⁻¹. By our own approximation, each group that can turn has a weak further spring, so that its entropy tends to a free rotor's and doesn't grow without limit.", "known_errors": ["In a check against measurements, rev-vdW-DF2 met our marks for enthalpies and temperatures, but missed our mark for changes between like compounds. They're mostly halides, carbonyls, cyclopentadienyls and β-diketonates, with no amide or alkoxide. Some vibrations, single points and gases' shapes were redone after its first scores.", "On 69 measured crystals the enthalpy's mean error was 13% in rev-vdW-DF2, 13% in r²SCAN-D4, 19% in r²SCAN+rVV10 and 11% in PBE0-D4, with biases of +8%, +3%, +17% and +3%. Part of that is the measurements', as two of one compound differ by 13% on average, in the 39 that have several. In rev-vdW-DF2 the change between 92 like pairs was off by 14 kJ/mol (81% of its mean size), with the right sign in 40 of the 53 changes of 10 kJ/mol or more.", "On 29, the kelvins at which a measured pressure is reached were off by 8%, 12%, 8% and 12%, in that order of methods, and the pressures by a mean 1.0, 1.6, 1.0 and 1.7 powers of ten. For the 16 metal-organics, hypothetical packings included, log10 of the calculated pressure over the measured one averaged +1.2, +1.9, +0.1 and +2.4, and 9 M(acac)3's entropies of sublimation were 12 to 20% too high, which r²SCAN+rVV10's high enthalpies offset.", "Hypothetical packings were off by 24% in 25 enthalpies and 15% in 6 temperatures, in rev-vdW-DF2. The worst temperature, ZrBr4's, was off by -44%.", "A second DFT program, our DFT code, repeated 44 early crystals' static energies on the same structures. It differed by a mean 1.5% in r²SCAN+rVV10, but was always lower in rev-vdW-DF2: by 4 to 7% for compounds with carbon, and by up to 18% for halides.", "In small crystals, 680 eV (six tested) or finer grids (five) moved the static energies by 0.6% at most. Another 3 Å on the least vacuum and the mesh's least repeat (eleven) moved them by up to 0.3%, or 2% in SbI3. A larger cell for the vibrations moved six crystals' entropies by up to 1.6%, and their lowest optical modes by up to 7%, but in 39 whose first cell had forces of over 0.04 eV/Å it moved the entropy by up to 6%, and in 17 of those a low mode by 10 to 58%. ", "For a random 30 early molecules of over 35 atoms, a longer search of the gas's shapes, from another seed, gained at most 0.6 kJ/mol (0.3% of the static energy). "], "spin": {"net_unpaired_electrons": "0", "about": "No other spin of the crystal's own molecule was calculated."}, "sublimation": [{"change": "Mo(C5H12N2S)(CO)5, crystal → Mo(C5H12N2S)(CO)5, gas", "static_energy_kJ_per_mol": {"rev-vdW-DF2": 130.6, "r²SCAN-D4": 123.3, "r²SCAN+rVV10": 140.2, "PBE0-D4": 118.7, "range": "21.5 kJ/mol, 17% of their mean size"}, "enthalpy_at_298_K_kJ_per_mol": {"rev-vdW-DF2": 125.2, "r²SCAN-D4": 117.9, "r²SCAN+rVV10": 134.8, "PBE0-D4": 113.3, "range": "21.5 kJ/mol, 18% of their mean size"}, "entropy_at_298_K_and_1_bar_J_per_mol_K": 258, "zero_point_change_kJ_per_mol": -5.3}], "vapour_pressure_over_the_crystal": {"°C": [25, 75, 125, 175], "log10_Pa": {"r²SCAN-D4": [-2.2, 0.8, 3.0, 4.7], "r²SCAN+rVV10": [-5.1, -1.8, 0.8, 2.7], "PBE0-D4": [-1.4, 1.5, 3.6, 5.2]}, "K_at_which_it_is_133_Pa_(1_Torr)": {"rev-vdW-DF2": 401, "r²SCAN-D4": 377, "r²SCAN+rVV10": 432, "PBE0-D4": 362, "range": "70 K, 18% of their mean size"}}, "parts_of_the_first_static_energy_kJ_per_mol": {"parting_the_rigid_molecules_in_rev-vdW-DF2": 136.1, "their_relaxing_in_the_gas_in_rev-vdW-DF2": -5.5, "the_D4_term_of_r²SCAN-D4": 65.6, "the_D4_term_of_PBE0-D4": 112.7}, "in_rev-vdW-DF2": {"mean_bonds_Å": {"measured": {"Mo–C": 2.032, "Mo–S": 2.589}, "relaxed_crystal": {"Mo–C": 2.029, "Mo–S": 2.602}, "gas": {"Mo–C": 2.031, "Mo–S": 2.609}}, "crystal": {"density_g_per_cm3": 1.738, "short_contacts_between_molecules_Å": {"O···H": 2.43, "C···H": 2.82, "O···C": 3.12, "Mo···O": 4.14}, "lowest_optical_modes_at_Γ_cm-1": "22 24 27 29 31 37 39 39 41 41 42 43", "space_group": "P2_1/c", "hall_symbol": "-P 2ybc", "cell_Å_and_degrees": [9.776, 10.623, 14.335, 90.0, 108.989, 90.0], "fractional_sites": "Mo 0.1982 0.3074 0.4370; S 0.4234 0.1668 0.5186; O 0.3826 0.5341 0.5652; O 0.3145 0.4168 0.2680; O 0.9100 0.4642 0.3634; O 0.9969 0.0940 0.3012; O 0.0950 0.2331 0.6198; N 0.6869 0.1779 0.5032; N 0.5026 0.1479 0.3548; C 0.3147 0.4513 0.5199; C 0.2709 0.3729 0.3272; C 0.0206 0.4100 0.3902; C 0.0765 0.1676 0.3505; C 0.1342 0.2563 0.5532; C 0.5437 0.1652 0.4536; C 0.7424 0.2444 0.5971; C 0.7961 0.1126 0.4716; C 0.5799 0.2046 0.2934; C 0.3756 0.0743 0.3010; H 0.6564 0.3026 0.6080; H 0.8336 0.3045 0.5959; H 0.7822 0.1777 0.6593; H 0.7448 0.0381 0.4187; H 0.8747 0.0695 0.5372; H 0.8548 0.1775 0.4381; H 0.6517 0.2795 0.3344; H 0.4994 0.2467 0.2281; H 0.6427 0.1342 0.2680; H 0.3323 0.0275 0.3535; H 0.4081 0.0028 0.2566; H 0.2912 0.1341 0.2511"}, "gas": {"Mo(C5H12N2S)(CO)5": {"search": "The learned potential OrbMol-v2 relaxed 48 shaken starts, with any groups turned, and no other isomer tried. DFT relaxed the shape that it has in the crystal's start, and the potential's lowest. The first ended lower, by 6.2 kJ/mol.", "ligand_atoms_at_bonding_distance": "Mo has 5 C and 1 S", "dipole_D": 10.51, "symmetry_within_0.3_Å": {"symmetry_number": 1, "is_chiral": true}, "lowest_modes_cm-1": "21 29 41 50 60 61 69 71 74 80 85 95", "structure_Å": "Mo -0.847 0.546 -0.621; S 0.964 -1.328 -0.497; O -2.867 -1.624 0.605; O -0.343 1.627 2.347; O -3.264 2.547 -0.871; O 1.056 2.824 -1.836; O -1.472 -0.491 -3.597; N 2.007 -2.485 1.652; N 2.403 -0.205 1.508; C -2.125 -0.852 0.152; C -0.511 1.223 1.265; C -2.365 1.806 -0.782; C 0.391 1.979 -1.392; C -1.227 -0.128 -2.522; C 1.830 -1.316 0.972; C 1.118 -3.626 1.463; C 3.267 -2.801 2.322; C 2.527 -0.004 2.950; C 2.817 0.927 0.692; H 0.118 -3.278 1.183; H 1.065 -4.185 2.410; H 1.490 -4.301 0.673; H 4.010 -2.023 2.117; H 3.646 -3.758 1.926; H 3.141 -2.905 3.413; H 1.943 -0.762 3.484; H 2.119 0.988 3.198; H 3.577 -0.046 3.287; H 2.793 0.647 -0.366; H 3.844 1.212 0.977; H 2.159 1.796 0.848"}}}, "run_times": ["r²SCAN single point on a molecule, to choose its spin, in VASP (31 atoms): 55 s on 16 vCPUs (Intel Xeon).", "rev-vdW-DF2 relaxation of a crystal and its cell in VASP (124 atoms): 2,007 s on 16 vCPUs (AMD EPYC).", "rev-vdW-DF2 force constants of a crystal by finite differences in VASP, 11 runs (248 atoms): 1,893 to 3,777 s each on 32 vCPUs (AMD EPYC).", "phonons and free energies from the force constants, in Phonopy (124 atoms): 4 s on 4 vCPUs (AMD EPYC).", "single points on a crystal, up to r²SCAN+rVV10, in VASP (124 atoms): 368 s on 16 vCPUs (Intel Xeon).", "single points on a crystal, up to PBE0, in VASP (124 atoms): 1,767 s on 16 vCPUs (AMD EPYC).", "rev-vdW-DF2 single point on a molecule in its crystal's shape, in VASP (31 atoms): 172 s on 16 vCPUs (AMD EPYC).", "a search of a molecule's shapes, with the learned potential OrbMol-v2 (31 atoms): 166 s on 8 vCPUs (AMD EPYC).", "rev-vdW-DF2 relaxation of a molecule in VASP, 2 runs (31 atoms): 2,111 to 2,265 s each on 16 vCPUs (AMD EPYC).", "rev-vdW-DF2 force constants of a molecule by finite differences in VASP, 4 runs (31 atoms): 1,422 to 3,824 s each on 16 vCPUs (AMD EPYC, Intel Xeon).", "single points on a molecule, up to r²SCAN+rVV10, in VASP (31 atoms): 630 s on 16 vCPUs (Intel Xeon).", "single points on a molecule, up to PBE0, in VASP (31 atoms): 250 s on 16 vCPUs (Intel Xeon)."]}